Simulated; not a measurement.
{"formula": "Ba2HgS5", "space_group": "Pnma", "property": "the band gap in the modified Becke–Johnson potential, a semilocal stand-in for a hybrid", "method": {"name": "the mBJ potential, starting from the crystal as relaxed in r²SCAN+rVV10", "program": "VASP 6.6.1", "run_in": "mBJ", "in_general": "Tran and Blaha's potential (2009) is made for gaps. It is self-consistent on the ground state's structure and magnetic order, without spin–orbit coupling. In our tests against measured gaps, it erred by 0.2 eV without bias for 29 common s–p semiconductors, where r²SCAN was 0.55 too low. mBJ averaged 0.7 too low for wide-gap insulators, 0.4 for empty d shells and 1.3 for copper(I). Open d shells can be far off. VASP gives the potential and its levels, and our own scripts find the band edges.", "caveats": ["The authors of mBJ fitted its two parameters to the measured band gaps of 23 solids, and this crystal may have been among them."]}, "values": {"band_gap_in_mBJ_in_eV": 2.52, "excess_of_the_least_direct_gap_over_the_band_gap_in_mBJ_in_eV": 0}, "structure": {"cell": {"a": 12.203, "b": 8.611, "c": 8.334}, "sites": [["Ba", "8d", 0.1878, 0.0067, 0.1431], ["Hg", "4c", 0.4915, 0.25, 0.9845], ["S", "4c", 0.1771, 0.25, 0.4448], ["S", "4c", 0.3056, 0.25, 0.9097], ["S", "4c", 0.4725, 0.25, 0.4296], ["S", "8d", 0.068, 0.5499, 0.8024]], "relaxed_in": "r²SCAN+rVV10", "starting_structure": "a measured one from the Crystallography Open Database"}, "notes_on_the_results": {"notes": ["Band gap in mBJ, by VASP, on the structure that r²SCAN+rVV10 gave: 2.52 eV, direct, at a point near k = (0, 0, 0.42). Here k is in the reciprocal axes of the conventional cell.", "The potential's strength c, which follows from the cell's mean of |∇ρ|/ρ, is 1.27. Becke and Johnson's own potential has c = 1.", "Band gap in r²SCAN+rVV10 itself, by our DFT code in the ground state: 1.90 eV, direct, at a point near k = (0, 0, 0.42)."]}, "run_times": {"this_calculation": ["VASP, mBJ ground state and band-edge search (32 atoms, 18 k-points): 38 min on 16 vCPUs (AMD EPYC)."]}}